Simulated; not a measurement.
{"formula": "Sr2Hf3O8", "space_group": "C2/m", "property": "point defect", "of": {"defect": "F on O's site", "site": ["O", "8j", 0.1027, 0.2169, 0.8912]}, "method": {"name": "HSE06 supercell at one k-point, with the atoms held where r²SCAN left them after a search in PBEsol, and corrected for its size", "program": "VASP 6.6.1, with our DFT code for the band gap and the permittivities, and pydefect 0.10.1 for the correction"}, "notes": ["VASP then ran HSE06 on three of the defect's structures and on the perfect cell, with the atoms held. Those are the states that were stable in r²SCAN or might become so, and the hybrid hasn't tested any other charge. The valence-band top is the perfect cell's highest level, moved by r²SCAN's step from its k-point to the true top, and the gap of 6.0 eV is HSE06's by our DFT code. These values leave out spin–orbit coupling, which hardly changes the ground state's gap.", "Only the nearest neighbours are listed, so longer bonds may be left out.", "The remaining notes are on the crystal's structure and ground state.", "The gap in r²SCAN is typically 20 to 30% too narrow, by our tests."], "caution": "Some of these results are doubtful; see the notes after them.", "values": {"host_band_gap_eV": 5.95, "stable_charges": [1, 0], "further_charges_may_be_stable": true, "transition_levels": [{"charges": "+1/0", "above_valence_band_eV": null, "below_conduction_band_eV": null}]}, "structure": {"cell": {"a": 11.859, "b": 6.515, "c": 5.451, "beta": 110.71}, "sites": [["Sr", "4i", 0.2798, 0, 0.8409], ["Hf", "2a", 0, 0, 0], ["Hf", "4h", 0, 0.2629, 0.5], ["O", "4i", 0.0961, 0, 0.4071], ["O", "4i", 0.3969, 0, 0.5445], ["O", "8j", 0.1027, 0.2169, 0.8912]], "relaxed_in": "r²SCAN", "starting_structure": "a calculated one from the Alexandria database"}, "ground_state": {"method": "r²SCAN", "program": "our DFT code", "energy_above_hull_meV_per_atom": 69, "magnetic_order": "none"}, "notes_on_the_results": {"notes": ["Charges from +1 to −1 were calculated, in a supercell of 65 atoms whose images lie 9.9 Å apart. There, at one mean-value k-point, away from Γ, VASP relaxed 13 defect structures with PBEsol, and then, with r²SCAN, the best at each charge that the defect held. A relaxation stops, often at its first step in the second functional, once it is predicted to gain under 4 meV more in the first or 8 meV in the second, and that gain is counted. One that runs out of steps may have up to 50 meV left. The size correction (after Kumagai and Oba) uses a static permittivity of 9.4 to 17.6 by axis. Of three sites it is on the one that is lowest at a charge of +1, by 0.03 and 0.24 eV in PBEsol. Its other charges were started only there, and on another site its levels may differ.", "As the Fermi level rises through the gap, the defect's charge goes from +1 to 0. (+1/0) isn't settled: at a charge of 0, the study in r²SCAN, with self-interaction taken out, traps its electron, and the hybrid binds it less than that study does, and by under 0.6 eV if at all, on a structure from that study. Whatever that state's energy, the charges +1 and −1 cross 5.79 eV above the valence-band top and 0.16 eV below the conduction-band bottom, so the donor level is at least that deep. It isn't known whether the defect can turn negative.", "Counting from the valence-band top, the study from r²SCAN's energies, in the same gap, has (+1/0) at 5.13 eV. That study's energy at a charge of 0 isn't plain r²SCAN's, whose self-interaction tends to spread a carrier. The trapped electron's energy is taken from its orbital, as calculated in the same structure without that carrier.", "At a charge of +1, it has 2 Hf at 2.24 to 2.27 Å, 2 Sr at 2.51 to 2.71 Å and 1 O at 2.71 Å, where O had 2 Hf at 2.08 Å, 2 Sr at 2.46 to 2.63 Å and 1 O at 2.74 Å.", "With self-interaction taken out, the study in r²SCAN traps an electron 0.83 eV from the conduction-band bottom, at a charge of 0. Methods can differ by half an eV or more on such a carrier, even on one structure.", "At a charge of −1 the extra electrons spread widely from each of the search's usual starting structures that settled in PBEsol, whose conduction band lies too low. So four distorted starting structures were relaxed again at a k-point where that band lies 0.18 eV higher. The lowest structure that kept those electrons localised was relaxed in r²SCAN at the usual k-point, and kept them there too.", "These further numbers aren't settled. A state at a charge of 0 isn't counted, since a carrier is bound less than in r²SCAN with its self-interaction taken out. If it is counted, then by HSE06's own states, at +1, 0 and −1, (+1/0) lies 0.38 eV below the conduction-band bottom.", "No starting structure put a second electron into the first one's distortion, so a state with two may lie lower than any here, which would deepen its level or add one.", "HSE06 often makes so wide a gap too narrow, by a few tenths of an eV or, in the widest, by over 2 eV, so levels may lie further from one edge or both than is given, and one just inside the true gap may be missed."], "on_the_method": {"known_error": "Twenty donors' levels were 0.13 eV from measured ones on average, but the eight deeper than 0.1 eV were 0.3 off and the worst 1.2."}}, "run_times": {"this_property": ["Our DFT code, r²SCAN single point (13 atoms, 48 k-points): 8 s on 4 vCPUs (Intel Xeon 6975P-C).", "Our DFT code, HSE06 single point with band energies (13 atoms, 30 k-points, bands at 5 k-points): 40 s on 16 vCPUs (AMD EPYC).", "Our DFT code, r²SCAN single point with band energies (13 atoms, 135 k-points, bands at 4 k-points): 20 s on 4 vCPUs (Intel Xeon 6975P-C).", "Our DFT code, r²SCAN DFPT Γ-point phonons, permittivity and Born charges with their ground state (13 atoms, 48 k-points, further k-points of its own for the field's response): 5 s on one H100 GPU.", "pydefect, finite-size charge corrections, 21 runs: 2 to 4 s each on 4 vCPUs (AMD EPYC), summing to 49 s.", "Its runs, timed or not, include those on the perfect crystal, and the semilocal search for the defect's structures."]}}